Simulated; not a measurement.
{"formula": "Co4RhS8", "space_group": "C2/m", "property": "plasma frequency and Fermi velocity", "method": {"name": "r²SCAN", "program": "The DFT code and BoltzTraP2 26.3.1", "known_error": "In our tests on 28 metals, its plasma frequencies missed the measured ones by 13% in the median and were mostly too high, most of all in the magnets Fe and FeSn, at 1.7 and 2.6 times the measured."}, "notes": ["BoltzTraP2 interpolated the bands from 784 irreducible k-points. The sums over the Fermi surface are at 300 K, without spin–orbit coupling. The plasma frequency is Drude's, unscreened. All electrons are taken to have one mean free path λ, which isn't calculated. Correlations that make electrons heavier are left out."], "values": {"plasma_frequency_eV": 1.89, "rms_fermi_velocity_1e5_m_per_s": 1.82, "resistivity_times_mean_free_path_1e-16_ohm_m2": 28.2, "lowest_plasma_frequency_eV": 1.4, "highest_plasma_frequency_eV": 2.13, "resistivity_times_mean_free_path_along_best_axis_1e-16_ohm_m2": 24.4, "resistivity_times_mean_free_path_along_worst_axis_1e-16_ohm_m2": 38.6}, "structure": {"cell": {"a": 10.488, "b": 6.642, "c": 7.713, "beta": 131.79}, "sites": [["Co", "4g", 0, 0.2684, 0], ["Co", "4i", 0.2736, 0, 0.5089], ["Rh", "2c", 0, 0, 0.5], ["S", "4i", 0.0148, 0, 0.8232], ["S", "4i", 0.4619, 0, 0.166], ["S", "8j", 0.2225, 0.2407, 0.6693]], "relaxed_in": "r²SCAN", "starting_structure": "a calculated one from the Alexandria database"}, "ground_state": {"method": "r²SCAN", "program": "dft", "energy_above_hull_meV_per_atom": 70, "magnetic_order": "none"}, "notes_on_the_results": {"notes": ["The plasma frequency is 2.13 eV at 12° from c, 2.06 along b and 1.40 at 12° from the normal to the bc plane, with a root mean square of 1.89. On their own k-mesh, these sums have 0.64 states per eV and atom at the Fermi level.", "The resistivity times λ is 24.4 × 10⁻¹⁶ Ω m² at 12° from c, 25.3 along b and 38.6 at 12° from the normal to the bc plane, with a harmonic mean of 28.2."]}, "run_times": {"this_property": ["r²SCAN single point with band energies, 5 runs (13 atoms, 245 k-points): from 10 s (bands at 106 k-points) to 29 s (bands at 784 k-points) on 16 vCPUs (AMD EPYC), summing to 93 s.", "BoltzTraP2, band interpolation and Boltzmann transport, 3 runs (13 atoms, 6 bands): from 3 s (106 irreducible k-points) to 5 s (784 irreducible k-points) on 4 vCPUs (Intel Xeon), summing to 12 s.", "Together these used 26 vCPU-minutes."]}}